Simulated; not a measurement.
{"formula": "TiRhPtCu", "space_group": "F-43m", "property": "plasma frequency and Fermi velocity", "method": {"name": "r²SCAN", "program": "The DFT code and BoltzTraP2 26.3.1", "known_error": "In our tests on 28 metals, its plasma frequencies missed the measured ones by 13% in the median and were mostly too high, most of all in the magnets Fe and FeSn, at 1.7 and 2.6 times the measured."}, "notes": ["BoltzTraP2 interpolated the bands from 752 irreducible k-points. The sums over the Fermi surface are at 300 K, without spin–orbit coupling. The plasma frequency is Drude's, unscreened. All electrons are taken to have one mean free path λ, which isn't calculated. Correlations that make electrons heavier are left out."], "values": {"plasma_frequency_eV": 3.54, "rms_fermi_velocity_1e5_m_per_s": 4.71, "resistivity_times_mean_free_path_1e-16_ohm_m2": 20.2}, "structure": {"cell": {"a": 6.057}, "sites": [["Ti", "4a", 0, 0, 0], ["Rh", "4c", 0.25, 0.25, 0.25], ["Pt", "4d", 0.75, 0.75, 0.75], ["Cu", "4b", 0.5, 0.5, 0.5]], "relaxed_in": "r²SCAN", "starting_structure": "a calculated one from the Alexandria database"}, "ground_state": {"method": "r²SCAN", "program": "dft", "energy_above_hull_meV_per_atom": 24, "magnetic_order": "none"}, "notes_on_the_results": {"notes": ["On their own k-mesh, these sums have 0.30 states per eV and atom at the Fermi level."]}, "run_times": {"this_property": ["r²SCAN single point with band energies, 7 runs (4 atoms, 9×9×9 k-mesh): from 7 s (bands at 120 k-points) to 25 s (bands at 320 k-points) on 4 vCPUs (Intel Xeon), summing to 2.1 min.", "BoltzTraP2, band interpolation and Boltzmann transport, 4 runs (4 atoms, 3 bands): from 7 s (56 irreducible k-points) to 12 s (752 irreducible k-points) on 4 vCPUs (AMD EPYC), summing to 34 s.", "Together these used 11 vCPU-minutes."]}}